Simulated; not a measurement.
{"formula": "Y4N2Te2Se", "space_group": "C2/m", "property": "surface energy and band edges", "of": {"face": "(2 0 -1)", "termination": "half a plane of Se, with YTe at 1.63 Å beneath it as cut"}, "method": {"name": "r²SCAN on a slab, with HSE06 for the band edges that are marked so", "program": "dft", "known_error": "In our tests on ten faces, ionisation energies were on average 0.4 eV off in HSE06 and 0.8 in r²SCAN, and up to 1.1 and 1.7 too low (MgO), and seven faces' affinities 0.3 and 0.4 eV off on average, and up to 0.9 and 1.2; the surface energy is untested."}, "notes": ["The cut leaves half of one plane on each side, and a face that ends in a whole plane can have very different values.", "The cut breaks 8.3 Y–Se (2.87 to 3.16 Å) and 5.5 Y–Te (3.36 Å) bonds per nm², for the two new faces together.", "The slab is bare and stoichiometric. A learned potential (PET-OMat) chose its cut and starting positions, from which r²SCAN relaxed it, with its middle held. A reconstruction may have been missed.", "The values leave out spin–orbit coupling."], "caution": "The crystal's structure or ground state is in some doubt; see the notes after the results.", "values": {"surface_energy_J_per_m2": 0.57, "ionisation_energy_eV": 4.79, "electron_affinity_eV": 4.06, "ionisation_energy_hse06_eV": 4.97, "electron_affinity_hse06_eV": 3.89, "gap_at_face_eV": 0.73, "tensile_surface_stress_averaged_over_directions_N_per_m": 1.0, "outer_atoms_move_out_from_slab_middle_A": {"Se": -0.07}}, "structure": {"cell": {"a": 15.64, "b": 4.013, "c": 7.263, "beta": 106.5}, "sites": [["Y", "4i", 0.2104, 0, 0.1482], ["Y", "4i", 0.446, 0, 0.2262], ["N", "4i", 0.3233, 0, 0.0119], ["Te", "4i", 0.1344, 0, 0.5374], ["Se", "2a", 0, 0, 0]], "relaxed_in": "r²SCAN", "starting_structure": "a calculated one from the Alexandria database", "slab": {"atoms": 72, "thickness_A": 24.1, "surface_cell": {"a": 8.03, "b": 9.26, "gamma": 77.5}}}, "ground_state": {"method": "r²SCAN", "program": "dft", "energy_above_hull_meV_per_atom": 48, "magnetic_order": "none"}, "notes_on_the_results": {"notes": ["The remaining notes are on the crystal's structure and ground state.", "Without spin–orbit coupling, a narrow gap in r²SCAN of a compound of Sb, Te, Hg or Tl can be too wide as well as too narrow."]}, "run_times": {"this_property": ["The learned potential PET-OMat, first guess at the structure, which DFT may not use (9 atoms): 10 s on 4 vCPUs (AMD EPYC).", "The learned potential PET-OMat, screening and relaxations of candidate slabs, 3 runs (at most 128 atoms): from 53 s (1 face) to 3.5 min (14 faces) on 16 vCPUs (AMD EPYC), summing to 5.5 min.", "r²SCAN relaxation in a fixed cell, 6 runs (cell with vacuum): from 15 s (18 atoms, 18 k-points, 5 steps) to 81 s (72 atoms, 9 k-points, 4 steps) on 16 vCPUs (AMD EPYC), summing to 5.2 min.", "r²SCAN single point, 4 runs: from 17 s (18 atoms, 8 k-points, cell with vacuum) to 40 s (18 atoms, 28 k-points, cell with vacuum) on 4 vCPUs (AMD EPYC), summing to 1.7 min.", "r²SCAN single point, 8 runs: from 13 s (18 atoms, 96 k-points) to 92 s (81 atoms, 8 k-points, cell with vacuum) on 16 vCPUs, summing to 5.4 min.", "r²SCAN single point with band energies, 3 runs (cell with vacuum): from 50 s (27 atoms, 28 k-points, bands at 32 k-points) to 2.1 min (72 atoms, 16 k-points, bands at 17 k-points) on 16 vCPUs (AMD EPYC), summing to 4.7 min.", "r²SCAN single point with band energies, 2 runs (9 atoms, bands at 1 k-point): 9 s (80 k-points) and 10 s (96 k-points) on 4 vCPUs (AMD EPYC).", "HSE06 single point with band energies (9 atoms, 80 k-points, bands at 5 k-points): 30 s on 16 vCPUs (AMD EPYC).", "HSE06 single point, 3 runs (cell with vacuum): from 35 s (18 atoms, 8 k-points) to 5.3 min (54 atoms, 6 k-points) on 16 vCPUs (AMD EPYC), summing to 8.2 min.", "Together these used 8.0 vCPU-hours.", "These runs were for 3 cuts of its faces together."]}}